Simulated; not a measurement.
{"formula": "Co2IrSb6", "space_group": "P-31m", "property": "plasma frequency and Fermi velocity", "method": {"name": "r²SCAN", "program": "The DFT code and BoltzTraP2 26.3.1", "known_error": "In our tests on 28 metals, its plasma frequencies missed the measured ones by 13% in the median and were mostly too high, most of all in the magnets Fe and FeSn, at 1.7 and 2.6 times the measured."}, "notes": ["BoltzTraP2 interpolated the bands from 368 irreducible k-points. The sums over the Fermi surface are at 300 K, without spin–orbit coupling. The plasma frequency is Drude's, unscreened. All electrons are taken to have one mean free path λ, which isn't calculated. Correlations that make electrons heavier are left out.", "The remaining notes are on the crystal's structure and ground state.", "r²SCAN puts the magnetic metals Cr, Fe and Co too low in energy beside many of their compounds, so one that has been made can seem unstable, most of all where that element is among its competing phases."], "structure": {"cell": {"a": 6.599, "c": 5.137}, "sites": [["Co", "2c", "1/3", "2/3", 0], ["Ir", "1b", 0, 0, 0.5], ["Sb", "6k", 0.3483, 0, 0.2496]], "relaxed_in": "r²SCAN", "starting_structure": "a calculated one from the Alexandria database"}, "values": {"plasma_frequency_eV": 3.13, "rms_fermi_velocity_1e5_m_per_s": 4.2, "resistivity_times_mean_free_path_1e-16_ohm_m2": 21.9, "lowest_plasma_frequency_eV": 3.06, "highest_plasma_frequency_eV": 3.28, "resistivity_times_mean_free_path_along_best_axis_1e-16_ohm_m2": 19.0, "resistivity_times_mean_free_path_along_worst_axis_1e-16_ohm_m2": 23.7}, "ground_state": {"method": "r²SCAN", "program": "dft", "energy_above_hull_meV_per_atom": 139, "magnetic_order": "none"}, "notes_on_the_results": {"notes": ["The plasma frequency is 3.06 eV in the ab plane and 3.28 along c, with a root mean square of 3.13. On their own k-mesh, these sums have 0.46 states per eV and atom at the Fermi level.", "The resistivity times λ is 23.7 × 10⁻¹⁶ Ω m² in the ab plane and 19.0 along c, with a harmonic mean of 21.9."]}, "run_times": {"this_property": ["r²SCAN single point with band energies (9 atoms, 288 k-points, bands at 56 k-points): 38 s on 4 vCPUs (Intel Xeon).", "r²SCAN single point with band energies, 4 runs (9 atoms, 288 k-points): from 15 s (bands at 146 k-points) to 33 s (bands at 320 k-points) on 16 vCPUs (Intel Xeon), summing to 95 s.", "BoltzTraP2, band interpolation and Boltzmann transport, 3 runs (9 atoms, 4 bands): from 3 s (56 irreducible k-points) to 5 s (368 irreducible k-points) on 4 vCPUs (AMD EPYC), summing to 11 s.", "Together these used 29 vCPU-minutes."]}}